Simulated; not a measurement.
{"formula": "NaNbO3", "space_group": "Pm-3m", "property": "spin–orbit splittings at the band edges", "method": {"name": "r²SCAN with spin–orbit coupling", "program": "dft", "known_error": "In our tests on 11 semiconductors with no atom heavier than tellurium, r²SCAN's split-off energies were typically 5% under the measured ones (in Carrier and Wei, arXiv:cond-mat/0403409), while its gaps are usually too narrow, and its spin splittings have had only one test against measurement (Sakano et al., arXiv:1205.3005)."}, "notes": ["The bands, and so the gap, were made self-consistent with spin–orbit coupling, with no atom moved.", "The crystal has an inversion, which with time reversal keeps every level twofold, so no band's spins are split.", "The remaining notes are on the crystal's structure and ground state.", "A measured crystal that otherwise matches it is reported with a distortion to a lower symmetry, which the calculated one lacks.", "A real form can lie above another if it is made at high pressure or temperature. DFT can also misrank two forms, as r²SCAN puts rutile above anatase, and hcp Co above bcc.", "The gap in r²SCAN is typically 20 to 30% too narrow, by our tests."], "structure": {"cell": {"a": 3.948}, "sites": [["Na", "1a", 0, 0, 0], ["Nb", "1b", 0.5, 0.5, 0.5], ["O", "3c", 0, 0.5, 0.5]], "relaxed_in": "r²SCAN", "starting_structure": "a calculated one from the Materials Project"}, "values": {"r²SCAN_gap_without_the_coupling_eV": 2.08, "r²SCAN_gap_with_the_coupling_eV": 2.04, "valence_top_at": "R", "conduction_bottom_at": "Γ", "valence_split_off_energy_eV": 0.019, "valence_spin_splitting_meV": 0, "valence_spin_splitting_coefficient_α_eV_Å": 0, "conduction_split_off_energy_eV": 0.12, "conduction_spin_splitting_meV": 0, "conduction_spin_splitting_coefficient_α_eV_Å": 0}, "measured": ["Measured: band gap 3.29 eV (cubic perovskite).", "Measured: optical gap 3.29 eV (cubic, powder, polymerised gel synthesis, UV-visible absorption)."], "ground_state": {"method": "r²SCAN", "program": "dft", "energy_above_hull_meV_per_atom": 33, "magnetic_order": "none"}, "notes_on_the_results": {"notes": ["Without the coupling, the valence edge at R is a threefold level. With it, the edge there is fourfold, counting spins, and a twofold level lies 19 meV lower, which is the split-off energy.", "Without the coupling, the conduction edge at Γ is a threefold level. With it, the edge there is fourfold, counting spins, and a twofold level lies 121 meV higher, which is the split-off energy.", "The remaining notes are on the crystal's structure and ground state.", "The crystal lies 33 meV per atom above another structure of this formula, a measured one (COD 9013407) in space group R3c."]}, "run_times": {"this_property": ["r²SCAN+SOC single point with band energies (5 atoms, 128 k-points, with a search for the band edges over many further k-points): 9 s on 4 vCPUs (Intel Xeon)."]}}